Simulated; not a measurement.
{"material": "amorphous Ho₀.₆Ta₀.₄O₁.₉ on GaN", "family": "amorphous insulators on GaN and silicon carbide", "design": {"channel": "GaN", "host": "Ho", "guest": "Ta", "share": 0.4, "nitrogen": 0}, "what": "one periodic stack of amorphous Ho₀.₆Ta₀.₄O₁.₉ and GaN(0001), with two interfaces", "formula": "Ga120Ho22Ta14H18N120O77", "method": "Quenched from the melt with the learned potential PET-MAD, and partly relaxed in r²SCAN (our DFT code) with the channel's inner planes held. The barriers use this stack's line-up, HSE06 edges for the channel, and dielectric-dependent PBE0 edges for the vibrating glass. The channel is two mirrored halves, whose backs are capped with hydrogen and face each other across a gap.", "check_against_measurements": {"summary": "Barriers for holes were compared with 18 photoemission values from three groups, mostly of simple oxides on GaN. A change of insulator within one group's values was 0.63 eV off, against 1.03 eV for predicting no change, but among the metal oxides alone it was hardly better than predicting no change. Barriers for electrons failed the same check (1.6 eV off, no better than no change), and oxynitrides, the interface's own dipole and the other properties are unchecked.", "properties": {"barrier for holes": {"bar": "missed, with an error in a change of 0.63 eV, where 0.5 was allowed and predicting no change gives 1.03", "least_change_taken_as_resolved": "0.65 eV"}}, "failed": {"barrier for electrons": "an error in a change of 1.63 eV, against a bar of 0.50 and 1.60 for predicting no change"}}, "known_limit": "Against 12 measured cases on GaN and SiC, ten of this method's conduction edges were within about 0.8 eV, as often high as low. MgO's was about 3 eV too low, and that of an oxide of Al and Ti 1.5 eV too high. So a change in the barrier for electrons between insulators was no better than predicting none. Where our DFT code holds a lanthanide's 4f shell in the core, it uses pslibrary's PAW files with an added f projector. That projector was set by agreement with VASP, so a repeat in VASP isn't wholly independent.", "caveats": ["The learned potential treated Ho as Y. DFT has Ho with its 4f shell in the core, so the edges leave out any 4f levels.", "By our own rule, a cell is partly crystallised if its cations' strongest Bragg peak is over half a perfect crystal's. Glassy ones have 0.15 to 0.4 of it, and some lie between.", "The hybrid's gaps of these glasses can miss those of real films by about 2 eV either way. Silica's is 9.9 eV against a measured 8.9 (Afanas'ev and Stesmans, 2000), and MgO's barriers on GaN are 2.3 eV for holes and 0.1 for electrons, against a measured 1.2 and 2.8 (Supardan and colleagues, 2019)."], "quench_ps": 13.8, "partly_crystallised": false, "strongest_bragg_peak_of_the_cations": 0.387, "barriers_ev": {"electrons": 1.567, "holes": 1.24}, "r2scan_gap_at_one_k_point_ev": 2.36, "largest_force_left_ev_angstrom": 0.064, "structure_from_learned_potential": {"lattice_angstrom": [[9.567, 5.524, 0.0], [-9.567, 5.524, 0.0], [0.0, 0.0, 46.081]], "sites_fractional": [["Ga", 0.998, 0.5025, 0.6002], ["Ga", 0.1645, 0.8414, 0.6101], ["Ga", 0.0001, 0.0131, 0.6098], ["Ga", 0.1661, 0.339, 0.6051], ["Ga", 0.334, 0.6741, 0.6084], ["Ga", 0.3311, 0.1713, 0.6086], ["Ga", 0.497, 0.506, 0.6111], ["Ga", 0.6669, 0.8397, 0.6106], ["Ga", 0.4986, 0.0034, 0.6107], ["Ga", 0.666, 0.3396, 0.609], ["Ga", 0.8337, 0.6733, 0.6096], ["Ga", 0.8279, 0.17, 0.6094], ["N", 0.1647, 0.6729, 0.595], ["N", 0.3327, 0.0023, 0.5952], ["N", 0.1667, 0.1724, 0.5937], ["N", 0.3337, 0.5081, 0.5944], ["N", 0.5008, 0.8391, 0.5954], ["N", 0.498, 0.3407, 0.5954], ["N", 0.6656, 0.6713, 0.596], ["N", 0.8318, 0.0057, 0.5953], ["N", 0.6632, 0.169, 0.5953], ["N", 0.8332, 0.5068, 0.5941], ["N", 0.9998, 0.8432, 0.5961], ["N", 0.9933, 0.3335, 0.5931], ["Ga", 0.1687, 0.6697, 0.5518], ["Ga", 0.334, 0.0004, 0.553], ["Ga", 0.1668, 0.1662, 0.552], ["Ga", 0.335, 0.5017, 0.5524], ["Ga", 0.5013, 0.8351, 0.553], ["Ga", 0.4993, 0.3346, 0.5531], ["Ga", 0.666, 0.6672, 0.5535], ["Ga", 0.8331, 0.0002, 0.553], ["Ga", 0.6659, 0.1663, 0.553], ["Ga", 0.8309, 0.5007, 0.5515], ["Ga", 0.0002, 0.835, 0.5534], ["Ga", 0.9984, 0.3311, 0.5509], ["N", 0.0, 0.5, 0.5386], ["N", 0.1667, 0.8333, 0.5386], ["N", 0.0, 0.0, 0.5386], ["N", 0.1667, 0.3333, 0.5386], ["N", 0.3333, 0.6667, 0.5386], ["N", 0.3333, 0.1667, 0.5386], ["N", 0.5, 0.5, 0.5386], ["N", 0.6667, 0.8333, 0.5386], ["N", 0.5, 0.0, 0.5386], ["N", 0.6667, 0.3333, 0.5386], ["N", 0.8333, 0.6667, 0.5386], ["N", 0.8333, 0.1667, 0.5386], ["Ga", 0.0, 0.5, 0.4962], ["Ga", 0.1667, 0.8333, 0.4962], ["Ga", 0.0, 0.0, 0.4962], ["Ga", 0.1667, 0.3333, 0.4962], ["Ga", 0.3333, 0.6667, 0.4962], ["Ga", 0.3333, 0.1667, 0.4962], ["Ga", 0.5, 0.5, 0.4962], ["Ga", 0.6667, 0.8333, 0.4962], ["Ga", 0.5, 0.0, 0.4962], ["Ga", 0.6667, 0.3333, 0.4962], ["Ga", 0.8333, 0.6667, 0.4962], ["Ga", 0.8333, 0.1667, 0.4962], ["N", 0.1667, 0.6667, 0.4823], ["N", 0.3333, 1.0, 0.4823], ["N", 0.1667, 0.1667, 0.4823], ["N", 0.3333, 0.5, 0.4823], ["N", 0.5, 0.8333, 0.4823], ["N", 0.5, 0.3333, 0.4823], ["N", 0.6667, 0.6667, 0.4823], ["N", 0.8333, 1.0, 0.4823], ["N", 0.6667, 0.1667, 0.4823], ["N", 0.8333, 0.5, 0.4823], ["N", 0.0, 0.8333, 0.4823], ["N", 1.0, 0.3333, 0.4823], ["Ga", 0.1667, 0.6667, 0.4398], ["Ga", 0.3333, 1.0, 0.4398], ["Ga", 0.1667, 0.1667, 0.4398], ["Ga", 0.3333, 0.5, 0.4398], ["Ga", 0.5, 0.8333, 0.4398], ["Ga", 0.5, 0.3333, 0.4398], ["Ga", 0.6667, 0.6667, 0.4398], ["Ga", 0.8333, 1.0, 0.4398], ["Ga", 0.6667, 0.1667, 0.4398], ["Ga", 0.8333, 0.5, 0.4398], ["Ga", 0.0, 0.8333, 0.4398], ["Ga", 1.0, 0.3333, 0.4398], ["N", 0.0, 0.5, 0.4259], ["N", 0.1667, 0.8333, 0.4259], ["N", 0.0, 0.0, 0.4259], ["N", 0.1667, 0.3333, 0.4259], ["N", 0.3333, 0.6667, 0.4259], ["N", 0.3333, 0.1667, 0.4259], ["N", 0.5, 0.5, 0.4259], ["N", 0.6667, 0.8333, 0.4259], ["N", 0.5, 0.0, 0.4259], ["N", 0.6667, 0.3333, 0.4259], ["N", 0.8333, 0.6667, 0.4259], ["N", 0.8333, 0.1667, 0.4259], ["Ga", 0.0, 0.5, 0.3834], ["Ga", 0.1667, 0.8333, 0.3834], ["Ga", 0.0, 0.0, 0.3834], ["Ga", 0.1667, 0.3333, 0.3834], ["Ga", 0.3333, 0.6667, 0.3834], ["Ga", 0.3333, 0.1667, 0.3834], ["Ga", 0.5, 0.5, 0.3834], ["Ga", 0.6667, 0.8333, 0.3834], ["Ga", 0.5, 0.0, 0.3834], ["Ga", 0.6667, 0.3333, 0.3834], ["Ga", 0.8333, 0.6667, 0.3834], ["Ga", 0.8333, 0.1667, 0.3834], ["N", 0.1667, 0.6667, 0.3695], ["N", 0.3333, 1.0, 0.3695], ["N", 0.1667, 0.1667, 0.3695], ["N", 0.3333, 0.5, 0.3695], ["N", 0.5, 0.8333, 0.3695], ["N", 0.5, 0.3333, 0.3695], ["N", 0.6667, 0.6667, 0.3695], ["N", 0.8333, 1.0, 0.3695], ["N", 0.6667, 0.1667, 0.3695], ["N", 0.8333, 0.5, 0.3695], ["N", 0.0, 0.8333, 0.3695], ["N", 1.0, 0.3333, 0.3695], ["H", 0.3333, 1.0, 0.3474], ["H", 0.1667, 0.1667, 0.3474], ["H", 0.3333, 0.5, 0.3474], ["H", 0.5, 0.8333, 0.3474], ["H", 0.6667, 0.6667, 0.3474], ["H", 0.6667, 0.1667, 0.3474], ["H", 0.8333, 0.5, 0.3474], ["H", 0.0, 0.8333, 0.3474], ["H", 1.0, 0.3333, 0.3474], ["Ga", 0.0065, 0.5048, 0.9979], ["Ga", 0.1748, 0.8387, 0.9992], ["Ga", 0.005, 0.9997, 0.0012], ["Ga", 0.173, 0.3336, 0.9991], ["Ga", 0.3381, 0.6698, 0.9999], ["Ga", 0.3374, 0.1646, 0.001], ["Ga", 0.5078, 0.4986, 0.9996], ["Ga", 0.6722, 0.8339, 0.0007], ["Ga", 0.5032, 0.9999, 0.0006], ["Ga", 0.6752, 0.3384, 0.0037], ["Ga", 0.845, 0.6729, 0.9989], ["Ga", 0.8363, 0.168, 0.9998], ["N", 0.1717, 0.668, 0.0135], ["N", 0.3406, 0.0025, 0.0148], ["N", 0.1728, 0.1689, 0.0139], ["N", 0.3395, 0.5007, 0.0123], ["N", 0.5052, 0.8332, 0.0144], ["N", 0.5036, 0.3328, 0.0149], ["N", 0.6727, 0.6673, 0.0132], ["N", 0.8361, 0.0017, 0.0138], ["N", 0.6713, 0.1672, 0.014], ["N", 0.8425, 0.5059, 0.0143], ["N", 0.0074, 0.8372, 0.0147], ["N", 0.0054, 0.3356, 0.0126], ["Ga", 0.167, 0.6668, 0.0557], ["Ga", 0.3338, 0.9999, 0.0566], ["Ga", 0.1676, 0.1672, 0.0563], ["Ga", 0.3342, 0.5002, 0.0556], ["Ga", 0.5004, 0.833, 0.0564], ["Ga", 0.4999, 0.3332, 0.0568], ["Ga", 0.6678, 0.6666, 0.0559], ["Ga", 0.8335, 0.0002, 0.0563], ["Ga", 0.6671, 0.1659, 0.0566], ["Ga", 0.8359, 0.5021, 0.0564], ["Ga", 0.0011, 0.8336, 0.0563], ["Ga", 0.0009, 0.3344, 0.0555], ["N", 0.0, 0.5, 0.0703], ["N", 0.1667, 0.8333, 0.0703], ["N", 0.0, 0.0, 0.0703], ["N", 0.1667, 0.3333, 0.0703], ["N", 0.3333, 0.6667, 0.0703], ["N", 0.3333, 0.1667, 0.0703], ["N", 0.5, 0.5, 0.0703], ["N", 0.6667, 0.8333, 0.0703], ["N", 0.5, 0.0, 0.0703], ["N", 0.6667, 0.3333, 0.0703], ["N", 0.8333, 0.6667, 0.0703], ["N", 0.8333, 0.1667, 0.0703], ["Ga", 0.0, 0.5, 0.1127], ["Ga", 0.1667, 0.8333, 0.1127], ["Ga", 0.0, 0.0, 0.1127], ["Ga", 0.1667, 0.3333, 0.1127], ["Ga", 0.3333, 0.6667, 0.1127], ["Ga", 0.3333, 0.1667, 0.1127], ["Ga", 0.5, 0.5, 0.1127], ["Ga", 0.6667, 0.8333, 0.1127], ["Ga", 0.5, 0.0, 0.1127], ["Ga", 0.6667, 0.3333, 0.1127], ["Ga", 0.8333, 0.6667, 0.1127], ["Ga", 0.8333, 0.1667, 0.1127], ["N", 0.1667, 0.6667, 0.1266], ["N", 0.3333, 1.0, 0.1266], ["N", 0.1667, 0.1667, 0.1266], ["N", 0.3333, 0.5, 0.1266], ["N", 0.5, 0.8333, 0.1266], ["N", 0.5, 0.3333, 0.1266], ["N", 0.6667, 0.6667, 0.1266], ["N", 0.8333, 1.0, 0.1266], ["N", 0.6667, 0.1667, 0.1266], ["N", 0.8333, 0.5, 0.1266], ["N", 0.0, 0.8333, 0.1266], ["N", 1.0, 0.3333, 0.1266], ["Ga", 0.1667, 0.6667, 0.1691], ["Ga", 0.3333, 1.0, 0.1691], ["Ga", 0.1667, 0.1667, 0.1691], ["Ga", 0.3333, 0.5, 0.1691], ["Ga", 0.5, 0.8333, 0.1691], ["Ga", 0.5, 0.3333, 0.1691], ["Ga", 0.6667, 0.6667, 0.1691], ["Ga", 0.8333, 1.0, 0.1691], ["Ga", 0.6667, 0.1667, 0.1691], ["Ga", 0.8333, 0.5, 0.1691], ["Ga", 0.0, 0.8333, 0.1691], ["Ga", 1.0, 0.3333, 0.1691], ["N", 0.0, 0.5, 0.183], ["N", 0.1667, 0.8333, 0.183], ["N", 0.0, 0.0, 0.183], ["N", 0.1667, 0.3333, 0.183], ["N", 0.3333, 0.6667, 0.183], ["N", 0.3333, 0.1667, 0.183], ["N", 0.5, 0.5, 0.183], ["N", 0.6667, 0.8333, 0.183], ["N", 0.5, 0.0, 0.183], ["N", 0.6667, 0.3333, 0.183], ["N", 0.8333, 0.6667, 0.183], ["N", 0.8333, 0.1667, 0.183], ["Ga", 0.0, 0.5, 0.2254], ["Ga", 0.1667, 0.8333, 0.2254], ["Ga", 0.0, 0.0, 0.2254], ["Ga", 0.1667, 0.3333, 0.2254], ["Ga", 0.3333, 0.6667, 0.2254], ["Ga", 0.3333, 0.1667, 0.2254], ["Ga", 0.5, 0.5, 0.2254], ["Ga", 0.6667, 0.8333, 0.2254], ["Ga", 0.5, 0.0, 0.2254], ["Ga", 0.6667, 0.3333, 0.2254], ["Ga", 0.8333, 0.6667, 0.2254], ["Ga", 0.8333, 0.1667, 0.2254], ["N", 0.1667, 0.6667, 0.2393], ["N", 0.3333, 1.0, 0.2393], ["N", 0.1667, 0.1667, 0.2393], ["N", 0.3333, 0.5, 0.2393], ["N", 0.5, 0.8333, 0.2393], ["N", 0.5, 0.3333, 0.2393], ["N", 0.6667, 0.6667, 0.2393], ["N", 0.8333, 1.0, 0.2393], ["N", 0.6667, 0.1667, 0.2393], ["N", 0.8333, 0.5, 0.2393], ["N", 0.0, 0.8333, 0.2393], ["N", 1.0, 0.3333, 0.2393], ["H", 0.3333, 1.0, 0.2615], ["H", 0.1667, 0.1667, 0.2615], ["H", 0.3333, 0.5, 0.2615], ["H", 0.5, 0.8333, 0.2615], ["H", 0.6667, 0.6667, 0.2615], ["H", 0.6667, 0.1667, 0.2615], ["H", 0.8333, 0.5, 0.2615], ["H", 0.0, 0.8333, 0.2615], ["H", 1.0, 0.3333, 0.2615], ["O", 0.4959, 0.3944, 0.9068], ["O", 0.7631, 0.4282, 0.8156], ["O", 0.6966, 0.5106, 0.6984], ["Ta", 0.4289, 0.3767, 0.8677], ["O", 0.2387, 0.7659, 0.8148], ["O", 0.7685, 0.7558, 0.8899], ["O", 0.3646, 0.1758, 0.9604], ["Ho", 0.6738, 0.6782, 0.6754], ["O", 0.3217, 0.6929, 0.6481], ["O", 0.0038, 0.5499, 0.8498], ["O", 0.4289, 0.9388, 0.8551], ["O", 0.572, 0.2032, 0.7611], ["Ta", 0.6858, 0.3783, 0.7247], ["O", 0.5218, 0.7291, 0.7883], ["O", 0.1926, 0.8595, 0.961], ["O", 0.9584, 0.8302, 0.7005], ["O", 0.1628, 0.8402, 0.6508], ["O", 0.481, 0.5312, 0.6506], ["O", 0.8383, 0.6725, 0.6489], ["Ta", 0.1849, 0.755, 0.7764], ["O", 0.0026, 0.0312, 0.9623], ["Ho", 0.6044, 0.7854, 0.8744], ["Ho", 0.1605, 0.2594, 0.7956], ["O", 0.4933, 0.9969, 0.6518], ["O", 0.4188, 0.6904, 0.842], ["Ta", 0.4462, 0.5749, 0.8145], ["Ho", 0.527, 0.3199, 0.8009], ["O", 0.8842, 0.7578, 0.8222], ["O", 0.3811, 0.5074, 0.7195], ["Ho", 0.8743, 0.6599, 0.8693], ["Ho", 0.0507, 0.4418, 0.7385], ["O", 0.9015, 0.0916, 0.7016], ["Ta", 0.7014, 0.1449, 0.7714], ["O", 0.9649, 0.0787, 0.9047], ["Ho", 0.6982, 0.6517, 0.9317], ["O", 0.3967, 0.9011, 0.7686], ["Ta", 0.3091, 0.8257, 0.6757], ["O", 0.8786, 0.295, 0.7688], ["Ho", 0.1475, 0.021, 0.6791], ["O", 0.1438, 0.3075, 0.7496], ["O", 0.5893, 0.942, 0.9039], ["O", 0.2803, 0.4891, 0.7951], ["Ho", 0.901, 0.9354, 0.7341], ["O", 0.2146, 0.6592, 0.9062], ["Ta", 0.894, 0.9376, 0.8173], ["O", 0.8299, 0.5401, 0.9097], ["Ho", 0.0601, 0.7128, 0.932], ["O", 0.8474, 0.1782, 0.958], ["O", 0.1697, 0.3245, 0.9576], ["Ta", 0.2906, 0.3022, 0.7281], ["O", 0.6827, 0.3446, 0.9634], ["O", 0.5945, 0.2221, 0.9151], ["O", 0.0573, 0.3875, 0.6932], ["Ho", 0.4798, 0.8839, 0.8129], ["O", 0.1416, 0.3627, 0.6431], ["O", 0.4595, 0.283, 0.7165], ["O", 0.2273, 0.6443, 0.7513], ["Ta", 0.5214, 0.8371, 0.9395], ["Ho", 0.5815, 0.1244, 0.8741], ["Ho", 0.4842, 0.7519, 0.7416], ["O", 0.4542, 0.836, 0.7005], ["O", 0.0197, 0.0684, 0.6487], ["Ho", 0.257, 0.51, 0.9243], ["O", 0.6073, 0.5478, 0.803], ["O", 0.2098, 0.2706, 0.6889], ["O", 0.8196, 0.7571, 0.7654], ["O", 0.3593, 0.351, 0.8256], ["Ho", 0.2234, 0.7458, 0.8641], ["O", 0.2546, 0.3555, 0.8807], ["Ta", 0.5202, 0.3044, 0.9413], ["O", 0.6737, 0.3426, 0.6473], ["Ho", 0.6744, 0.9902, 0.6843], ["O", 0.8673, 0.6975, 0.9598], ["O", 0.9812, 0.6183, 0.7807], ["O", 0.024, 0.337, 0.9124], ["O", 0.6544, 0.1164, 0.8108], ["Ta", 0.9983, 0.1684, 0.9402], ["Ho", 0.2946, 0.5062, 0.6749], ["O", 0.6892, 0.4627, 0.762], ["O", 0.3584, 0.6796, 0.9595], ["O", 0.6766, 0.8529, 0.6504], ["Ho", 0.3457, 0.0578, 0.7436], ["O", 0.0172, 0.3173, 0.8241], ["Ho", 0.0278, 0.2315, 0.8714], ["O", 0.8154, 0.2654, 0.8652], ["O", 0.5168, 0.9761, 0.9614], ["O", 0.6616, 0.2106, 0.7065], ["O", 0.9499, 0.0351, 0.7825], ["O", 0.8392, 0.1752, 0.6503], ["Ta", 0.8061, 0.6162, 0.7874], ["O", 0.1524, 0.8939, 0.7635], ["O", 0.6665, 0.8257, 0.9588], ["O", 0.3209, 0.1539, 0.6477], ["Ta", 0.8927, 0.3818, 0.8327], ["O", 0.678, 0.9871, 0.7529], ["O", 0.8842, 0.4779, 0.7221], ["Ta", 0.0065, 0.2216, 0.6716], ["O", 0.0066, 0.5124, 0.9578], ["O", 0.4926, 0.6695, 0.9141], ["Ho", 0.5057, 0.1983, 0.6718], ["O", 0.6796, 0.8115, 0.7123], ["O", 0.3406, 0.2495, 0.7693], ["Ho", 0.9458, 0.6411, 0.6861], ["O", 0.0381, 0.0787, 0.8378], ["O", 0.1714, 0.0925, 0.7259], ["O", 0.163, 0.6777, 0.695], ["O", 0.7282, 0.9134, 0.8327], ["O", 0.3241, 0.9889, 0.6969], ["O", 0.544, 0.56, 0.8568], ["Ho", 0.8417, 0.3625, 0.929], ["O", 0.5034, 0.2618, 0.8535], ["O", 0.5318, 0.4764, 0.9598], ["O", 0.0757, 0.7921, 0.8843]]}, "structure_after_r2scan": {"lattice_angstrom": [[9.567, 5.524, 0.0], [-9.567, 5.524, 0.0], [0.0, 0.0, 46.081]], "sites_fractional": [["Ga", 0.9963, 0.4994, 0.6008], ["Ga", 0.1624, 0.8377, 0.6098], ["Ga", 0.9975, 0.0083, 0.61], ["Ga", 0.1624, 0.3341, 0.6054], ["Ga", 0.3307, 0.6693, 0.6086], ["Ga", 0.3287, 0.1667, 0.6096], ["Ga", 0.4932, 0.5011, 0.6111], ["Ga", 0.6644, 0.8353, 0.611], ["Ga", 0.4958, 0.9985, 0.6112], ["Ga", 0.6624, 0.3342, 0.6098], ["Ga", 0.8308, 0.6686, 0.61], ["Ga", 0.8249, 0.1653, 0.6095], ["N", 0.1629, 0.6699, 0.5948], ["N", 0.3313, 0.9993, 0.5954], ["N", 0.1647, 0.1683, 0.5941], ["N", 0.33, 0.5035, 0.5945], ["N", 0.4981, 0.8347, 0.5958], ["N", 0.4951, 0.3363, 0.5958], ["N", 0.6627, 0.6671, 0.5962], ["N", 0.8293, 0.0015, 0.5955], ["N", 0.6605, 0.1646, 0.5955], ["N", 0.83, 0.5018, 0.5946], ["N", 0.9968, 0.8388, 0.5962], ["N", 0.9905, 0.3299, 0.5934], ["Ga", 0.1684, 0.6693, 0.5519], ["Ga", 0.3341, 0.0004, 0.5532], ["Ga", 0.1668, 0.1658, 0.5523], ["Ga", 0.3344, 0.5011, 0.5525], ["Ga", 0.501, 0.8347, 0.5533], ["Ga", 0.4988, 0.3339, 0.5535], ["Ga", 0.6655, 0.6668, 0.5536], ["Ga", 0.8327, 0.9997, 0.5532], ["Ga", 0.6654, 0.1658, 0.5533], ["Ga", 0.8304, 0.5001, 0.5519], ["Ga", 0.9996, 0.8345, 0.5534], ["Ga", 0.9982, 0.3308, 0.5511], ["N", 0.0, 0.5, 0.5386], ["N", 0.1667, 0.8333, 0.5386], ["N", 0.0, 0.0, 0.5386], ["N", 0.1667, 0.3333, 0.5386], ["N", 0.3333, 0.6667, 0.5386], ["N", 0.3333, 0.1667, 0.5386], ["N", 0.5, 0.5, 0.5386], ["N", 0.6667, 0.8333, 0.5386], ["N", 0.5, 0.0, 0.5386], ["N", 0.6667, 0.3333, 0.5386], ["N", 0.8333, 0.6667, 0.5386], ["N", 0.8333, 0.1667, 0.5386], ["Ga", 0.0, 0.5, 0.4962], ["Ga", 0.1667, 0.8333, 0.4962], ["Ga", 0.0, 0.0, 0.4962], ["Ga", 0.1667, 0.3333, 0.4962], ["Ga", 0.3333, 0.6667, 0.4962], ["Ga", 0.3333, 0.1667, 0.4962], ["Ga", 0.5, 0.5, 0.4962], ["Ga", 0.6667, 0.8333, 0.4962], ["Ga", 0.5, 0.0, 0.4962], ["Ga", 0.6667, 0.3333, 0.4962], ["Ga", 0.8333, 0.6667, 0.4962], ["Ga", 0.8333, 0.1667, 0.4962], ["N", 0.1667, 0.6667, 0.4823], ["N", 0.3333, 1.0, 0.4823], ["N", 0.1667, 0.1667, 0.4823], ["N", 0.3333, 0.5, 0.4823], ["N", 0.5, 0.8333, 0.4823], ["N", 0.5, 0.3333, 0.4823], ["N", 0.6667, 0.6667, 0.4823], ["N", 0.8333, 1.0, 0.4823], ["N", 0.6667, 0.1667, 0.4823], ["N", 0.8333, 0.5, 0.4823], ["N", 0.0, 0.8333, 0.4823], ["N", 1.0, 0.3333, 0.4823], ["Ga", 0.1667, 0.6667, 0.4398], ["Ga", 0.3333, 1.0, 0.4398], ["Ga", 0.1667, 0.1667, 0.4398], ["Ga", 0.3333, 0.5, 0.4398], ["Ga", 0.5, 0.8333, 0.4398], ["Ga", 0.5, 0.3333, 0.4398], ["Ga", 0.6667, 0.6667, 0.4398], ["Ga", 0.8333, 1.0, 0.4398], ["Ga", 0.6667, 0.1667, 0.4398], ["Ga", 0.8333, 0.5, 0.4398], ["Ga", 0.0, 0.8333, 0.4398], ["Ga", 1.0, 0.3333, 0.4398], ["N", 0.0, 0.5, 0.4259], ["N", 0.1667, 0.8333, 0.4259], ["N", 0.0, 0.0, 0.4259], ["N", 0.1667, 0.3333, 0.4259], ["N", 0.3333, 0.6667, 0.4259], ["N", 0.3333, 0.1667, 0.4259], ["N", 0.5, 0.5, 0.4259], ["N", 0.6667, 0.8333, 0.4259], ["N", 0.5, 0.0, 0.4259], ["N", 0.6667, 0.3333, 0.4259], ["N", 0.8333, 0.6667, 0.4259], ["N", 0.8333, 0.1667, 0.4259], ["Ga", 0.0, 0.5, 0.3834], ["Ga", 0.1667, 0.8333, 0.3834], ["Ga", 0.0, 0.0, 0.3834], ["Ga", 0.1667, 0.3333, 0.3834], ["Ga", 0.3333, 0.6667, 0.3834], ["Ga", 0.3333, 0.1667, 0.3834], ["Ga", 0.5, 0.5, 0.3834], ["Ga", 0.6667, 0.8333, 0.3834], ["Ga", 0.5, 0.0, 0.3834], ["Ga", 0.6667, 0.3333, 0.3834], ["Ga", 0.8333, 0.6667, 0.3834], ["Ga", 0.8333, 0.1667, 0.3834], ["N", 0.1667, 0.6667, 0.3695], ["N", 0.3333, 1.0, 0.3695], ["N", 0.1667, 0.1667, 0.3695], ["N", 0.3333, 0.5, 0.3695], ["N", 0.5, 0.8333, 0.3695], ["N", 0.5, 0.3333, 0.3695], ["N", 0.6667, 0.6667, 0.3695], ["N", 0.8333, 1.0, 0.3695], ["N", 0.6667, 0.1667, 0.3695], ["N", 0.8333, 0.5, 0.3695], ["N", 0.0, 0.8333, 0.3695], ["N", 1.0, 0.3333, 0.3695], ["H", 0.3333, 1.0, 0.3474], ["H", 0.1667, 0.1667, 0.3474], ["H", 0.3333, 0.5, 0.3474], ["H", 0.5, 0.8333, 0.3474], ["H", 0.6667, 0.6667, 0.3474], ["H", 0.6667, 0.1667, 0.3474], ["H", 0.8333, 0.5, 0.3474], ["H", 0.0, 0.8333, 0.3474], ["H", 1.0, 0.3333, 0.3474], ["Ga", 0.0036, 0.5007, 0.9974], ["Ga", 0.1722, 0.8345, 0.9987], ["Ga", 0.0036, 0.9979, 0.0011], ["Ga", 0.1699, 0.3298, 0.9987], ["Ga", 0.3346, 0.6649, 0.9998], ["Ga", 0.3363, 0.1618, 0.0012], ["Ga", 0.5065, 0.4949, 0.9993], ["Ga", 0.6694, 0.83, 0.0005], ["Ga", 0.501, 0.9954, 0.0002], ["Ga", 0.6734, 0.3353, 0.0029], ["Ga", 0.8439, 0.6706, 0.9986], ["Ga", 0.8341, 0.1648, 1.0], ["N", 0.1688, 0.6638, 0.0134], ["N", 0.3386, 0.9986, 0.0145], ["N", 0.1719, 0.1666, 0.0139], ["N", 0.3379, 0.4967, 0.0121], ["N", 0.5027, 0.8291, 0.0143], ["N", 0.5028, 0.3301, 0.0148], ["N", 0.6712, 0.6641, 0.013], ["N", 0.8337, 0.9982, 0.0137], ["N", 0.6687, 0.1637, 0.0138], ["N", 0.8405, 0.5029, 0.0139], ["N", 0.0061, 0.8351, 0.0144], ["N", 0.0032, 0.3324, 0.0126], ["Ga", 0.1664, 0.6662, 0.0556], ["Ga", 0.3336, 0.9993, 0.0564], ["Ga", 0.1675, 0.1671, 0.0563], ["Ga", 0.3339, 0.4995, 0.0555], ["Ga", 0.5001, 0.8325, 0.0564], ["Ga", 0.4999, 0.333, 0.0568], ["Ga", 0.6676, 0.6662, 0.0558], ["Ga", 0.8331, 0.9998, 0.0563], ["Ga", 0.6667, 0.1656, 0.0564], ["Ga", 0.8356, 0.5017, 0.0561], ["Ga", 0.0009, 0.8333, 0.0562], ["Ga", 0.0007, 0.3342, 0.0555], ["N", 0.0, 0.5, 0.0703], ["N", 0.1667, 0.8333, 0.0703], ["N", 0.0, 0.0, 0.0703], ["N", 0.1667, 0.3333, 0.0703], ["N", 0.3333, 0.6667, 0.0703], ["N", 0.3333, 0.1667, 0.0703], ["N", 0.5, 0.5, 0.0703], ["N", 0.6667, 0.8333, 0.0703], ["N", 0.5, 0.0, 0.0703], ["N", 0.6667, 0.3333, 0.0703], ["N", 0.8333, 0.6667, 0.0703], ["N", 0.8333, 0.1667, 0.0703], ["Ga", 0.0, 0.5, 0.1127], ["Ga", 0.1667, 0.8333, 0.1127], ["Ga", 0.0, 0.0, 0.1127], ["Ga", 0.1667, 0.3333, 0.1127], ["Ga", 0.3333, 0.6667, 0.1127], ["Ga", 0.3333, 0.1667, 0.1127], ["Ga", 0.5, 0.5, 0.1127], ["Ga", 0.6667, 0.8333, 0.1127], ["Ga", 0.5, 0.0, 0.1127], ["Ga", 0.6667, 0.3333, 0.1127], ["Ga", 0.8333, 0.6667, 0.1127], ["Ga", 0.8333, 0.1667, 0.1127], ["N", 0.1667, 0.6667, 0.1266], ["N", 0.3333, 1.0, 0.1266], ["N", 0.1667, 0.1667, 0.1266], ["N", 0.3333, 0.5, 0.1266], ["N", 0.5, 0.8333, 0.1266], ["N", 0.5, 0.3333, 0.1266], ["N", 0.6667, 0.6667, 0.1266], ["N", 0.8333, 1.0, 0.1266], ["N", 0.6667, 0.1667, 0.1266], ["N", 0.8333, 0.5, 0.1266], ["N", 0.0, 0.8333, 0.1266], ["N", 1.0, 0.3333, 0.1266], ["Ga", 0.1667, 0.6667, 0.1691], ["Ga", 0.3333, 1.0, 0.1691], ["Ga", 0.1667, 0.1667, 0.1691], ["Ga", 0.3333, 0.5, 0.1691], ["Ga", 0.5, 0.8333, 0.1691], ["Ga", 0.5, 0.3333, 0.1691], ["Ga", 0.6667, 0.6667, 0.1691], ["Ga", 0.8333, 1.0, 0.1691], ["Ga", 0.6667, 0.1667, 0.1691], ["Ga", 0.8333, 0.5, 0.1691], ["Ga", 0.0, 0.8333, 0.1691], ["Ga", 1.0, 0.3333, 0.1691], ["N", 0.0, 0.5, 0.183], ["N", 0.1667, 0.8333, 0.183], ["N", 0.0, 0.0, 0.183], ["N", 0.1667, 0.3333, 0.183], ["N", 0.3333, 0.6667, 0.183], ["N", 0.3333, 0.1667, 0.183], ["N", 0.5, 0.5, 0.183], ["N", 0.6667, 0.8333, 0.183], ["N", 0.5, 0.0, 0.183], ["N", 0.6667, 0.3333, 0.183], ["N", 0.8333, 0.6667, 0.183], ["N", 0.8333, 0.1667, 0.183], ["Ga", 0.0, 0.5, 0.2254], ["Ga", 0.1667, 0.8333, 0.2254], ["Ga", 0.0, 0.0, 0.2254], ["Ga", 0.1667, 0.3333, 0.2254], ["Ga", 0.3333, 0.6667, 0.2254], ["Ga", 0.3333, 0.1667, 0.2254], ["Ga", 0.5, 0.5, 0.2254], ["Ga", 0.6667, 0.8333, 0.2254], ["Ga", 0.5, 0.0, 0.2254], ["Ga", 0.6667, 0.3333, 0.2254], ["Ga", 0.8333, 0.6667, 0.2254], ["Ga", 0.8333, 0.1667, 0.2254], ["N", 0.1667, 0.6667, 0.2393], ["N", 0.3333, 1.0, 0.2393], ["N", 0.1667, 0.1667, 0.2393], ["N", 0.3333, 0.5, 0.2393], ["N", 0.5, 0.8333, 0.2393], ["N", 0.5, 0.3333, 0.2393], ["N", 0.6667, 0.6667, 0.2393], ["N", 0.8333, 1.0, 0.2393], ["N", 0.6667, 0.1667, 0.2393], ["N", 0.8333, 0.5, 0.2393], ["N", 0.0, 0.8333, 0.2393], ["N", 1.0, 0.3333, 0.2393], ["H", 0.3333, 1.0, 0.2615], ["H", 0.1667, 0.1667, 0.2615], ["H", 0.3333, 0.5, 0.2615], ["H", 0.5, 0.8333, 0.2615], ["H", 0.6667, 0.6667, 0.2615], ["H", 0.6667, 0.1667, 0.2615], ["H", 0.8333, 0.5, 0.2615], ["H", 0.0, 0.8333, 0.2615], ["H", 1.0, 0.3333, 0.2615], ["O", 0.4719, 0.3676, 0.9062], ["O", 0.747, 0.4139, 0.8162], ["O", 0.6849, 0.4993, 0.6989], ["Ta", 0.4048, 0.3453, 0.8667], ["O", 0.2237, 0.7485, 0.8147], ["O", 0.7487, 0.7329, 0.8889], ["O", 0.3622, 0.1677, 0.9607], ["Ho", 0.6634, 0.6636, 0.6749], ["O", 0.3097, 0.677, 0.6483], ["O", 0.9857, 0.5253, 0.8514], ["O", 0.4172, 0.9142, 0.8552], ["O", 0.5528, 0.1912, 0.762], ["Ta", 0.6709, 0.3646, 0.7252], ["O", 0.49, 0.6986, 0.7875], ["O", 0.1861, 0.8422, 0.9605], ["O", 0.9482, 0.8146, 0.7014], ["O", 0.1592, 0.835, 0.6502], ["O", 0.4715, 0.5206, 0.6507], ["O", 0.8285, 0.6585, 0.6492], ["Ta", 0.1742, 0.7413, 0.7761], ["O", 0.9993, 0.0287, 0.9624], ["Ho", 0.5827, 0.7596, 0.8735], ["Ho", 0.1349, 0.2323, 0.795], ["O", 0.4864, 0.9856, 0.6523], ["O", 0.3979, 0.6679, 0.8419], ["Ta", 0.4199, 0.548, 0.8146], ["Ho", 0.5085, 0.3012, 0.8006], ["O", 0.8611, 0.7292, 0.8247], ["O", 0.3672, 0.4926, 0.7195], ["Ho", 0.8638, 0.645, 0.8699], ["Ho", 0.0342, 0.4229, 0.7383], ["O", 0.8884, 0.0725, 0.7016], ["Ta", 0.6791, 0.1225, 0.7685], ["O", 0.94, 0.058, 0.9053], ["Ho", 0.694, 0.6445, 0.9317], ["O", 0.3816, 0.8846, 0.7687], ["Ta", 0.2963, 0.8103, 0.6757], ["O", 0.8562, 0.2737, 0.7665], ["Ho", 0.1381, 0.0065, 0.6793], ["O", 0.1294, 0.2918, 0.7496], ["O", 0.5777, 0.9224, 0.9032], ["O", 0.2481, 0.4603, 0.7976], ["Ho", 0.8843, 0.9168, 0.734], ["O", 0.2042, 0.6452, 0.9061], ["Ta", 0.8628, 0.904, 0.8123], ["O", 0.815, 0.5266, 0.9106], ["Ho", 0.0511, 0.6989, 0.9316], ["O", 0.841, 0.1724, 0.9582], ["O", 0.1613, 0.3188, 0.9575], ["Ta", 0.2761, 0.2866, 0.7283], ["O", 0.6798, 0.3369, 0.9628], ["O", 0.5894, 0.2093, 0.9153], ["O", 0.046, 0.373, 0.6934], ["Ho", 0.4667, 0.8622, 0.8124], ["O", 0.1325, 0.3486, 0.6435], ["O", 0.4467, 0.2677, 0.7163], ["O", 0.2082, 0.6243, 0.7512], ["Ta", 0.5112, 0.8217, 0.9391], ["Ho", 0.5647, 0.1023, 0.875], ["Ho", 0.4696, 0.7301, 0.7406], ["O", 0.4409, 0.8141, 0.6998], ["O", 0.012, 0.0546, 0.6492], ["Ho", 0.2465, 0.4977, 0.9243], ["O", 0.5843, 0.5243, 0.8031], ["O", 0.1965, 0.2546, 0.6891], ["O", 0.8085, 0.7611, 0.7731], ["O", 0.3393, 0.3231, 0.8246], ["Ho", 0.21, 0.7266, 0.8637], ["O", 0.2269, 0.3117, 0.8793], ["Ta", 0.5146, 0.2953, 0.9407], ["O", 0.6612, 0.3268, 0.6482], ["Ho", 0.6613, 0.971, 0.6851], ["O", 0.8649, 0.6927, 0.9595], ["O", 0.965, 0.6069, 0.781], ["O", 0.0146, 0.3213, 0.9112], ["O", 0.6393, 0.0915, 0.808], ["Ta", 0.9883, 0.1606, 0.9396], ["Ho", 0.2845, 0.4903, 0.6747], ["O", 0.6792, 0.4563, 0.7616], ["O", 0.348, 0.6651, 0.9594], ["O", 0.669, 0.8412, 0.6509], ["Ho", 0.3298, 0.0434, 0.7436], ["O", 0.9929, 0.2913, 0.8242], ["Ho", 0.005, 0.1978, 0.87], ["O", 0.7937, 0.241, 0.8654], ["O", 0.5103, 0.9622, 0.9612], ["O", 0.6478, 0.1917, 0.709], ["O", 0.9308, 0.0275, 0.7801], ["O", 0.8303, 0.1626, 0.6504], ["Ta", 0.7912, 0.598, 0.7897], ["O", 0.1393, 0.88, 0.7638], ["O", 0.6572, 0.8115, 0.9586], ["O", 0.3151, 0.1434, 0.6487], ["Ta", 0.8733, 0.3597, 0.8333], ["O", 0.6535, 0.9626, 0.75], ["O", 0.8696, 0.4613, 0.7219], ["Ta", 0.9953, 0.2064, 0.6721], ["O", 0.9977, 0.5007, 0.9571], ["O", 0.4796, 0.6517, 0.9142], ["Ho", 0.4961, 0.1802, 0.6728], ["O", 0.6681, 0.7906, 0.7124], ["O", 0.3235, 0.2324, 0.7688], ["Ho", 0.9294, 0.6246, 0.687], ["O", 0.0036, 0.0433, 0.8349], ["O", 0.1584, 0.076, 0.7256], ["O", 0.1464, 0.6656, 0.6944], ["O", 0.6995, 0.8798, 0.8295], ["O", 0.314, 0.9737, 0.6975], ["O", 0.5127, 0.5316, 0.8569], ["Ho", 0.8322, 0.3503, 0.9282], ["O", 0.4848, 0.2341, 0.853], ["O", 0.5313, 0.4693, 0.9594], ["O", 0.0649, 0.7744, 0.8846]]}, "definitions": "The barrier for holes is the channel's valence edge less the insulator's, and that for electrons is the insulator's conduction edge less the channel's. By our own rule, the glass's valence edge passes over one filled level for every 20 anions, which in oxides usually puts it 0.2 to 0.7 eV under the highest, and with nitrogen can put it further. Its conduction edge passes over up to as many empty levels that are spread over fewer than ten atoms.", "run_times": ["r²SCAN and HSE06 on the channel's crystal in our DFT code (4 atoms): 11 s on 16 vCPUs (Intel Xeon).", "melt, quench and vibrations of the glass with PET-MAD, 6 runs (99 atoms): 1,888 to 2,299 s each on 4 vCPUs (AMD EPYC).", "r²SCAN relaxation of the glass in our DFT code, 6 runs (99 atoms): 182 to 586 s each on 16 vCPUs (Intel Xeon).", "levels of the glass in our DFT code, once with HSE06 and twice with dielectric-dependent PBE0, 6 runs (99 atoms): 315 to 493 s each on 16 vCPUs (Intel Xeon).", "melt and quench of the insulator on the channel with PET-MAD, 10 runs (281 atoms): 806 to 1,570 s each on 16 vCPUs (AMD EPYC, Intel Xeon).", "r²SCAN relaxation of the stack in our DFT code, 10 runs (371 atoms): 533 to 1,137 s each on 16 vCPUs (Intel Xeon)."]}